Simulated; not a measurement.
{"material": "amorphous HfAl₂O₅", "defect": "Zn in place of Al", "method": "These results are calculated by density functional theory, in the hybrid HSE06 unless a key names another functional. The film is modelled by 6 periodic cells, with no surface, which were chosen from 8 for a low energy and a wide gap. First the learned potential PET-MAD-S 1.6 quenched them from the melt at about 70 K/ps, with springs to keep hot anions from pairing. r²SCAN then aged each by keeping whichever of over 100 local disturbances lowered it, and r²SCAN+rVV10 relaxed it to zero stress. Plain r²SCAN then relaxed its atoms once more. Each site is a random Al atom of a cell. The film only relaxes about the defect, and isn't melted or annealed with it, so an impurity that was there during growth may be bonded otherwise. Our plane-wave PAW DFT code relaxed each charge at fixed volume and spin, first in r²SCAN (500 eV) from distorted starts and from the neighbouring charges' structures, and then in HSE06 (450 eV) from the best of those, at the k-point (¼, ¼, ¼), with Γ too for the band edges. Spin–orbit coupling and zero-point motion are left out. Charged cells have Kumagai and Oba's correction, and vertical levels that of Gake et al., both in our own code, with the film's dielectric constants from perturbation theory in r²SCAN, at Γ in one to three of its cells.", "known_error": "In our tests, mostly on vacancies, H and main-group guests in oxides and nitrides, a site's thermodynamic level in HSE06 moved by 0.05 eV in VASP at the same structures (root mean square), by 0.2 in a cell four times as large, and by 0.2 with 60% more starts, which moved a mean of six sites by 0.1. Most hardly moved, and a few by 1 eV or more. Those starts moved HSE06's vertical levels by 0.4 eV, and formation energies in both HSE06 and r²SCAN by 0.2, apart from two sites in Si₃N₄. Where we compared them, HSE06's gaps of such cells lay from about 1.5 eV under measured ones (SiO₂ and AlN) to about 1 over (Nb₂O₅), so whether a level near an edge is in a real film's gap isn't settled.", "check_against_measurements": "In HSE06, eleven vertical levels in amorphous oxides were 0.9 eV from measured absorption, photoemission and detrapping energies (root mean square), which misses our bar of 0.6, though an absorption also has the attraction that these leave out. The error in a change was 1.2 eV, against 2.1 for predicting none. HSE06's thermodynamic levels in two silicate glasses failed against redox potentials in melts: under 80% of pairs were in order, and changes were worse than predicting none. A melt compensates each charge and these cells don't, and the errors follow the defect's charge, by about 1 eV for each unit.", "definitions": "A level is the Fermi level at which two relaxed charges are equal in energy, whatever barrier lies between them. A vertical level keeps the atoms of its first charge, and has no attraction between electron and hole. Each method's edges are its own highest filled and lowest empty levels of the same cell with nothing added. They can be tail states, and they and the film's own traps can lie on the miscoordinated atoms that a fast quench leaves. U is the level at which a charge gains an electron less that at which it loses one. It is given only at sites where every carrier is on or beside the defect, and the spin on the Zn changes in both steps with no bond between anions made or broken, so its mean needn't be the difference of the mean levels. A carrier counts as spread if under about half of it lies in a sphere of 15 atoms' volume. So small a cell can't hold a shallow, hydrogen-like state. A state with no unpaired electron is spin-restricted. Each method has its own state of each charge, which is the lowest that it found, except that one with a spread carrier has to be 0.7 eV lower to count, and one with a carrier trapped elsewhere 0.5 eV. Charges that weren't tried can be lower, as the film itself can trap further carriers. A bond is any contact within 0.45 Å of the covalent radii's sum that no third atom bridges at over 80°. Formation energies have the Fermi level at the method's own valence edge, and exchange atoms with hcp Zn and fcc Al. They leave out what the glass itself gained, where undoing the defect shows a gain. If the Zn held all the change, its formal valence would be the charge plus 3. An atom's spin or share is that in its Voronoi cell.", "charges_tried": ["0", "−1"], "site": "2 of 6", "place_angstrom": [4.7, 9.43, 9.65], "bonds_of_the_Al_that_was_there_in_r2scan": "O at 1.85, O at 1.87, O at 1.89, O at 1.91, O at 1.92, O at 1.98 Å", "the_host_cells_atoms_by_number_of_bonds_in_r2scan": {"Al": {"4": 13, "5": 8, "6": 7}, "Hf": {"6": 6, "7": 7, "8": 1}, "O": {"2": 2, "3": 49, "4": 19}}, "structure_before_relaxing_made_from_the_r2scan_host": {"lattice_angstrom": [[10.732, -0.236, -0.228], [-0.23, 10.615, 0.02], [-0.227, 0.023, 10.949]], "positions_angstrom": {"Al1": [2.92, 1.14, 8.83], "Al2": [5.49, 3.4, 0.52], "Al3": [5.31, 6.59, 3.25], "Al4": [2.24, 4.52, 8.93], "Al5": [5.73, 9.26, 7.14], "Al6": [6.22, 8.2, 0.74], "Al7": [2.58, 7.55, 4.81], "Al8": [5.25, 9.54, 4.17], "Al9": [9.05, 7.23, 0.06], "Al10": [7.95, 2.32, 3.15], "Al11": [4.5, 2.11, 3.25], "Al12": [7.86, 7.38, 3.32], "Al13": [5.04, 6.18, 6.59], "Al14": [5.91, 1.43, 9.15], "Al15": [9.43, 2.27, 7.7], "Al16": [-0.6, 1.37, 5.15], "Al17": [4.65, 0.27, 1.13], "Al18": [2.67, 4.89, 3.55], "Al19": [5.08, 3.78, 8.22], "Al20": [10.55, 3.86, 3.59], "Al21": [0.62, 2.43, 10.45], "Al22": [8.09, 4.91, 1.52], "Al23": [1.06, 1.83, 2.57], "Al24": [8.66, 4.99, 9.36], "Al25": [5.43, 4.01, 4.84], "Al26": [6.66, 6.83, 8.88], "Al27": [0.74, 5.28, 6.14], "Hf28": [8.53, -0.19, 9.1], "Hf29": [0.55, 10.45, 7.16], "Hf30": [2.9, 3.01, 6.3], "Hf31": [6.69, 1.67, 5.87], "Hf32": [3.79, 6.57, 0.07], "Hf33": [2.6, 7.97, 8.03], "Hf34": [10.46, 7.96, 4.89], "Hf35": [9.47, 9.7, 1.72], "Hf36": [1.23, 9.52, 10.48], "Hf37": [2.37, 10.08, 3.18], "Hf38": [0.43, 5.35, 0.76], "Hf39": [8.85, 2.06, 0.38], "Hf40": [9.8, 7.6, 8.19], "Hf41": [8.47, 5.2, 6.17], "O42": [7.37, 1.32, 10.04], "O43": [5.61, 3.12, 9.79], "O44": [8.56, 1.0, 2.12], "O45": [9.34, 3.96, -0.15], "O46": [6.26, 10.12, 8.63], "O47": [1.96, 6.53, 0.77], "O48": [9.52, 6.05, 1.44], "O49": [4.96, 7.33, 1.59], "O50": [9.13, 8.64, 3.42], "O51": [10.24, 9.81, 8.72], "O52": [1.07, 6.51, 4.94], "O53": [5.51, 7.72, 10.0], "O54": [2.69, 1.59, 3.19], "O55": [4.2, 3.96, 3.42], "O56": [10.38, 6.22, 6.79], "O57": [1.9, 4.11, 4.96], "O58": [4.45, 4.78, 0.48], "O59": [4.18, 9.16, 7.9], "O60": [0.35, -0.11, 5.1], "O61": [10.02, 4.21, 5.24], "O62": [8.95, 3.92, 7.9], "O63": [4.89, 0.15, 2.99], "O64": [1.16, 4.1, 10.24], "O65": [5.64, 5.45, 8.22], "O66": [8.44, 1.53, 4.71], "O67": [5.61, 9.82, 0.44], "O68": [3.46, 6.46, 3.61], "O69": [-0.24, 8.7, 0.62], "O70": [7.01, 5.95, 2.56], "O71": [1.09, 4.65, 2.64], "O72": [3.33, 3.12, 8.55], "O73": [2.4, 1.25, 7.08], "O74": [1.44, 8.68, 6.45], "O75": [8.18, 8.29, 9.41], "O76": [8.15, 6.2, 7.97], "O77": [7.16, 3.35, 1.19], "O78": [6.3, 2.51, 3.73], "O79": [7.91, 8.2, 1.21], "O80": [7.03, 3.76, 5.82], "O81": [9.57, 8.8, 6.56], "O82": [0.73, 0.12, 2.37], "O83": [0.29, 2.5, 1.15], "O84": [4.73, 2.02, 1.36], "O85": [9.45, 0.06, -0.01], "O86": [5.92, 10.25, 5.67], "O87": [3.42, 6.95, 6.39], "O88": [2.99, 6.09, 9.05], "O89": [5.65, 2.14, 7.56], "O90": [9.93, 6.18, 9.88], "O91": [-0.16, 1.77, 6.82], "O92": [1.49, 4.33, 7.38], "O93": [4.53, 2.18, 5.2], "O94": [6.24, 8.18, 3.67], "O95": [9.89, 1.83, 9.33], "O96": [4.4, 0.63, 9.7], "O97": [8.98, 3.76, 2.75], "O98": [2.82, 10.04, 1.22], "O99": [1.99, 10.06, 8.61], "O100": [8.11, 1.12, 7.39], "O101": [6.15, 7.59, 7.14], "O102": [7.46, 5.95, 10.43], "O103": [1.76, 1.18, 10.21], "O104": [3.13, 8.56, 10.18], "O105": [1.31, 8.53, 3.74], "O106": [0.9, 7.92, 9.18], "O107": [0.13, 2.37, 3.92], "O108": [3.63, 9.02, 4.52], "O109": [5.69, 5.81, 4.9], "O110": [8.69, 6.62, 4.74], "O111": [4.43, 4.34, 6.48], "Zn112": [4.7, 9.43, 9.65]}}, "gap_in_hse06_ev": 5.89, "gap_in_r2scan_ev": 4.81, "levels": [{"charges": "0/−1", "above_valence_edge_in_hse06_ev": 0.93, "below_conduction_edge_in_hse06_ev": 4.96, "above_valence_edge_in_r2scan_ev": 0.33, "notes_on_hse06": ["Here the spin changes on the atoms beside the Zn, and hardly on the Zn itself."]}], "vertical_levels": [{"from_charge": "0", "to_charge": "−1", "above_valence_edge_in_hse06_ev": 2.46, "below_conduction_edge_in_hse06_ev": 3.43}], "states_in_hse06": [{"charge": "0", "unpaired_electrons": 1, "carriers": "on or beside the defect", "lowest_of_the_charges_tried_at_fermi_levels": "below 0.93 eV", "formation_energy_in_r2scan_ev": 6.3, "bonds_of_the_added_Zn": "O at 2.01, O at 2.03, O at 2.04, O at 2.07, O at 2.13, O at 2.15 Å", "atoms_with_most_spin": [{"atom": "O59", "spin": 0.59, "from_the_added_atom_angstrom": 2.1, "bonds": "Al at 1.75, Hf at 2.05, Zn at 2.13 Å"}, {"atom": "O101", "spin": 0.32, "from_the_added_atom_angstrom": 3.3, "bonds": "Al at 1.74, Al at 1.93, Al at 2.05 Å"}], "other_minima": [{"uncorrected_energy_over_this_in_hse06_ev": 0.25, "unpaired_electrons": 1}], "unpaired_electrons_tried_in_either_method": [1], "starts": {"HSE06": 3, "r²SCAN": 8}, "largest_force_ev_per_angstrom": 0.05, "relaxed_positions_of_atoms_that_moved_over_0.15_angstrom": {"O46": [6.3, 10.22, 8.52], "O53": [5.51, 7.58, 10.14], "O59": [4.17, 9.08, 7.68], "O67": [5.72, 9.85, 0.63], "O96": [4.41, 0.75, 9.8], "O101": [5.96, 7.66, 7.24], "O104": [3.01, 8.43, 10.17]}}, {"charge": "−1", "unpaired_electrons": 0, "lowest_of_the_charges_tried_at_fermi_levels": "above 0.93 eV", "formation_energy_in_r2scan_ev": 6.63, "correction_included_in_hse06_ev": 0.1, "bonds_of_the_added_Zn": "O at 2.01, O at 2.04, O at 2.05, O at 2.06, O at 2.11, O at 2.12 Å", "unpaired_electrons_tried_in_either_method": [0], "starts": {"HSE06": 1, "r²SCAN": 6}, "largest_force_ev_per_angstrom": 0.036, "relaxed_positions_of_atoms_that_moved_over_0.15_angstrom": {"O46": [6.29, 10.2, 8.51], "O53": [5.51, 7.57, 10.11], "O59": [4.09, 9.25, 7.71], "O67": [5.72, 9.86, 0.61], "O96": [4.39, 0.76, 9.84], "O104": [3.0, 8.46, 10.19]}}]}